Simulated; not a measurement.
{"formula": "Nb2RhAu", "space_group": "P4/mmm", "property": "plasma frequency and Fermi velocity", "method": {"name": "r²SCAN", "program": "The DFT code and BoltzTraP2 26.3.1", "known_error": "In our tests on 28 metals, its plasma frequencies missed the measured ones by 13% in the median and were mostly too high, most of all in the magnets Fe and FeSn, at 1.7 and 2.6 times the measured."}, "notes": ["BoltzTraP2 interpolated the bands from 288 irreducible k-points. The sums over the Fermi surface are at 300 K, without spin–orbit coupling. The plasma frequency is Drude's, unscreened. All electrons are taken to have one mean free path λ, which isn't calculated. Correlations that make electrons heavier are left out."], "values": {"plasma_frequency_eV": 5.97, "rms_fermi_velocity_1e5_m_per_s": 5.3, "resistivity_times_mean_free_path_1e-16_ohm_m2": 7.76, "lowest_plasma_frequency_eV": 4.96, "highest_plasma_frequency_eV": 6.42, "resistivity_times_mean_free_path_along_best_axis_1e-16_ohm_m2": 6.7, "resistivity_times_mean_free_path_along_worst_axis_1e-16_ohm_m2": 11.4}, "structure": {"cell": {"a": 2.831, "c": 8.22}, "sites": [["Nb", "2g", 0, 0, 0.2332], ["Rh", "1c", 0.5, 0.5, 0], ["Au", "1d", 0.5, 0.5, 0.5]], "relaxed_in": "r²SCAN", "starting_structure": "a calculated one from the Alexandria database"}, "ground_state": {"method": "r²SCAN", "program": "dft", "energy_above_hull_meV_per_atom": 14, "magnetic_order": "none"}, "notes_on_the_results": {"notes": ["The plasma frequency is 6.42 eV in the ab plane and 4.96 along c, with a root mean square of 5.97. On their own k-mesh, these sums have 0.80 states per eV and atom at the Fermi level.", "The resistivity times λ is 6.70 × 10⁻¹⁶ Ω m² in the ab plane and 11.4 along c, with a harmonic mean of 7.76."]}, "run_times": {"this_property": ["r²SCAN single point with band energies, 3 runs (4 atoms, 726 k-points): from 11 s (bands at 115 k-points) to 18 s (bands at 320 k-points) on 4 vCPUs (AMD EPYC), summing to 41 s.", "BoltzTraP2, band interpolation and Boltzmann transport, 2 runs (4 atoms, 5 bands): 9 s (288 irreducible k-points) and 10 s (115 irreducible k-points) on 4 vCPUs (AMD EPYC).", "Together these used 4.0 vCPU-minutes."]}}